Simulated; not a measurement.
{"formula": "Zn2Ge2AsP3", "space_group": "C2", "property": "point defect", "of": {"defect": "Fe on Zn's site"}, "method": {"name": "r²SCAN supercell at one k-point, searched from several starting structures in PBEsol, corrected for its size, and set against HSE06's band edges", "program": "VASP 6.6.1, with our DFT code for the band edges and the permittivity, and pydefect 0.10.1 for the correction", "known_error": "Twenty-nine levels of Ti to Cu, nearly all in tetrahedral semiconductors, were 0.2 eV from measured ones on average, but both in gaps of over 3.5 eV were 0.8 too high; formation energies were 0.5 eV off for Schottky and Frenkel pairs, nearly all in halides, and a like calculation of neutral oxygen vacancies was 0.8 eV off."}, "notes": ["Charges from +2 to −4 were calculated, in a supercell of 48 atoms whose images lie 10.2 Å apart. There, at one mean-value k-point, away from Γ, VASP relaxed 37 defect structures with PBEsol, and then, with r²SCAN, the best at each charge that the defect held. A relaxation stops, often at its first step in the second functional, once it is predicted to gain under 4 meV more in the first or 8 meV in the second, and that gain is counted. One that runs out of steps may have up to 50 meV left. The size correction (after Kumagai and Oba) uses a static permittivity of 12.6 to 13.0 by axis.", "Where Fe has a partly filled d or f shell, its levels are less sure, since r²SCAN misplaces such a shell.", "The remaining notes are on the crystal's structure and ground state.", "The gap in r²SCAN is typically 20 to 30% too narrow, by our tests."], "caution": "Some of these results are doubtful; see the notes after them.", "values": {"host_band_gap_eV": 1.8, "stable_charges": [1, 0, -1], "transition_levels": [{"charges": "+1/0", "above_valence_band_eV": 0.16, "below_conduction_band_eV": 1.64}, {"charges": "0/-1", "above_valence_band_eV": 0.94, "below_conduction_band_eV": 0.86}], "formation_energy_with_fermi_level_at_valence_band_top_eV": {"+2": 1.32, "+1": 0.96, "0": 1.11, "-1": 2.06, "-2": 4.1, "-3": 6.42}, "formation_energy_with_fermi_level_in_mid_gap_eV": 1.11, "growth_for_these_energies": {"favours_the_defect": "most", "chemical_potentials_from_elements_at_0_K_eV": {"Fe": -0.5, "Zn": -0.36}, "in_equilibrium_with": ["elemental Ge", "solid ZnGeP₂ from the Materials Project", "solid FeP₂ from the Materials Project"]}, "unpaired_electrons": {"+1": 5, "0": 4, "-1": 3}, "capture_of_a_carrier": {"charge_before": -1, "captures": "hole", "zero_phonon_line_eV": 0.94, "relaxation_energy_eV": 0.14, "mean_phonon_energy_meV": 32, "huang_rhys_factor": 4.4, "classical_barrier_to_nonradiative_capture_eV": 1.17, "emission_peak_if_radiative_eV": 0.8, "emission_width_at_300_K_eV": 0.21}}, "structure": {"cell": {"a": 12.142, "b": 5.493, "c": 5.511, "beta": 116.76}, "sites": [["Zn", "4c", 0.1291, 0, 0.8699], ["Ge", "4c", 0.1263, 0.5134, 0.381], ["As", "2a", 0, 0.2564, 0], ["P", "2b", 0, 0.7553, 0.5], ["P", "4c", 0.2501, 0.2594, 0.7441]], "relaxed_in": "r²SCAN", "starting_structure": "a calculated one from the Open Quantum Materials Database"}, "ground_state": {"method": "r²SCAN", "program": "our DFT code", "energy_above_hull_meV_per_atom": 4, "magnetic_order": "none"}, "notes_on_the_results": {"notes": ["Aligned by the mean electrostatic potential, HSE06's valence-band top lies 0.26 eV below r²SCAN's, and its conduction-band bottom 0.18 eV above r²SCAN's, whose gap is 1.36 eV with the supercell's settings. Unless it is said below, a deep level stays put while those edges move, so its depth changes by that edge's shift.", "At a charge of 0, with four unpaired electrons and 90% of the atoms' spin on one Fe, it has 3 P at 2.31 Å and 1 As at 2.41 Å, where Zn had 3 P at 2.36 Å and 1 As at 2.44 Å. At a charge of −1, with three unpaired electrons and 93% of the atoms' spin on one Fe, it has 3 P at 2.25 Å and 1 As at 2.36 Å, where Zn had 3 P at 2.36 Å and 1 As at 2.44 Å. At a charge of +1, with five unpaired electrons and 83% of the atoms' spin on one Fe, it has 3 P at 2.33 Å and 1 As at 2.43 Å, where Zn had 3 P at 2.36 Å and 1 As at 2.44 Å.", "These energies put the crystal 4 meV per atom above its competing phases of other formulas, which is within the functional's error, so it is taken as level with them, which narrows the chemical potentials' range or fixes them.", "At a charge of −1 the defect can capture a hole from the valence-band top, which frees 0.94 eV. The atoms then move, by 1.3 amu^½ Å in mass-weighted distance, and give 0.14 eV to phonons, so the emission peaks at 0.80 eV. Of that relaxation, 0.02 eV is the correction for the cell's size, mostly for the ions' polarisation beyond it. The motion and its forces are only those within the cell. By the forces that set off that motion, the phonons' mean energy is 32 meV, and so the Huang–Rhys factor is 4.4. That makes the band 0.16 eV wide at half its height in the cold, and 0.21 eV at 300 K. The two states' parabolas cross 1.2 eV up, which is the classical barrier to capture without light. Any error in HSE06's gap passes into these energies. Stiff modes rule the phonons' mean energy, so the Huang–Rhys factor is a lower bound. This isn't the light of a transition within Fe's own d or f shells, which wasn't calculated. In our tests in GaN, this method's emission peaks were 0.15 to 0.9 eV too low.", "With the Fermi level at the valence-band top, the formation energy is 8.91 eV at a charge of −4. By these runs that charge is never stable, and in a larger cell the defect may not keep it.", "At a charge of +2, where it isn't stable, the last carriers may be the band's own, which only so small a cell holds near the defect. The level (+1/0) lies inside r²SCAN's own valence band, and would leave the gap if it moved with that edge to HSE06's. An electron that might trap itself beside it wasn't sought. Only the nearest neighbours are listed, so longer bonds may be left out."]}, "run_times": {"this_property": ["Our DFT code, r²SCAN single point (8 atoms, 60 k-points): 5 s on 4 vCPUs (AMD EPYC 9R45).", "Our DFT code, HSE06 single point with band energies (8 atoms, 5×5×5 k-mesh, bands at 4 k-points): 97 s on 16 vCPUs (AMD EPYC).", "Our DFT code, r²SCAN single point with band energies (8 atoms, 128 k-points, bands at 4 k-points): 7 s on 4 vCPUs (AMD EPYC 9R45).", "Our DFT code, r²SCAN DFPT Γ-point phonons, permittivity and Born charges with their ground state (8 atoms, 96 k-points, 384-point k-mesh for the density and further k-points of its own for the field's response): 97 s on 16 vCPUs (AMD EPYC).", "pydefect, finite-size charge corrections, 42 runs: 1 to 3 s each on 4 vCPUs (AMD EPYC), summing to 88 s.", "Its runs, timed or not, include those on the perfect crystal, and any on an element, but not those behind its hull of competing phases."]}}